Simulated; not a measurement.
{"formula": "K2NaIBr6", "space_group": "P-1", "property": "electric field gradients and quadrupole couplings", "method": {"name": "r²SCAN+rVV10", "program": "dft", "known_error": "In our tests on 74 crystals, 83 quadrupole couplings of various elements lay typically 10% from the measured ones, and within 25% four times in five, though small ones can be far off."}, "notes": ["The gradients are for atoms at rest. Vzz is the tensor's principal value of largest size. A coupling is the size of eQVzz/h, for the isotope's tabulated quadrupole moment Q (Stone, IAEA, INDC(NDS)-0833, 2021). A site's number counts its element's sites in the structure's order.", "Spin–orbit coupling is left out, which can move the gradients at and beside I. In our tests it moved some heavy elements' by next to nothing, and Bi's in Bi₂Se₃ by over half.", "The remaining notes are on the crystal's structure and ground state.", "The gap of a halide in r²SCAN+rVV10 is typically 25 to 35% too narrow, by our tests.", "With spin–orbit coupling a gap in r²SCAN+rVV10 is usually too narrow, so it needn't be nearer the real one than the gap without."], "caution": "Some of these results are doubtful; see the notes after them.", "values": {"sites": {"K": {"Vzz_1e21_V_per_m2": -1.03, "asymmetry": 0.54, "isotope": "39K", "quadrupole_coupling_size_MHz": 1.5, "highest_NQR_line_MHz": 0.783}, "Na": {"Vzz_1e21_V_per_m2": 0.75, "asymmetry": 0.38, "isotope": "23Na", "quadrupole_coupling_size_MHz": 1.89, "highest_NQR_line_MHz": 0.968}, "I": {"Vzz_1e21_V_per_m2": -146, "asymmetry": 0.21, "isotope": "127I", "quadrupole_coupling_size_MHz": 2432, "highest_NQR_line_MHz": 724}, "Br1": {"Vzz_1e21_V_per_m2": 6.64, "asymmetry": 0.84, "Vzz_axis": "towards a neighbouring Br", "isotope": "79Br", "quadrupole_coupling_size_MHz": 49.6, "highest_NQR_line_MHz": 27.5}, "Br2": {"Vzz_1e21_V_per_m2": 48.3, "asymmetry": 0.13, "Vzz_axis": "towards a neighbouring I", "isotope": "79Br", "quadrupole_coupling_size_MHz": 360, "highest_NQR_line_MHz": 181}, "Br3": {"Vzz_1e21_V_per_m2": 50.0, "asymmetry": 0.15, "Vzz_axis": "towards a neighbouring I", "isotope": "79Br", "quadrupole_coupling_size_MHz": 373, "highest_NQR_line_MHz": 187}}}, "structure": {"cell": {"a": 5.987, "b": 7.105, "c": 9.647, "alpha": 107.16, "beta": 123.92, "gamma": 81.73}, "sites": [["K", "2i", 0.2127, 0.7409, 0.4505], ["Na", "1a", 0, 0, 0], ["I", "1e", 0.5, 0.5, 0], ["Br", "2i", 0.1295, 0.2026, 0.3632], ["Br", "2i", 0.3146, 0.3909, 0.1693], ["Br", "2i", 0.5489, 0.8761, 0.1764]], "relaxed_in": "r²SCAN+rVV10", "starting_structure": "a calculated one from the Alexandria database"}, "ground_state": {"method": "r²SCAN+rVV10", "program": "dft", "energy_above_hull_meV_per_atom": 66, "magnetic_order": "none"}, "notes_on_the_results": {"notes": ["By Löwdin's projections, Br1's p orbital along the axis of Vzz holds 1.86 electrons, and the two across it 1.93 each on average; Br2's p orbital along the axis of Vzz holds 1.49 electrons, and the two across it 1.95 each on average; Br3's p orbital along the axis of Vzz holds 1.49 electrons, and the two across it 1.95 each on average. These counts move charge from anions to cations, so they compare only between sites with like neighbours, and to about 0.03 electron. In our tests such counts followed large changes of a gradient, but not always those of about 10%.", "Where the asymmetry is near 1, Vzz's sign and axis say little.", "The remaining notes are on the crystal's structure and ground state.", "The crystal's relaxation moved far from the starting structure."]}, "run_times": {"this_property": ["r²SCAN+rVV10 single point with electric field gradients (10 atoms, 144 k-points): 16 s on 16 vCPUs (Intel Xeon).", "r²SCAN+rVV10 single point (10 atoms, 144 k-points): 22 s on 16 vCPUs (Intel Xeon).", "Together these used 10 vCPU-minutes."]}}